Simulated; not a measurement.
{"material": "Hf0.5Zr0.5O2 with Al on 6.25% of the cation sites and compensating vacancies on 1.56% of the O sites, as a (001) film at 0% biaxial strain", "series": ["Fluorite oxides with 2 Al on cation sites and 1 anion vacancy, in a cell of 32 formula units, as a (001) film at 0% strain: the host changes", "Hf0.5Zr0.5O2 with 2 X on cation sites and 1 anion vacancy, in a cell of 32 formula units, as a (001) film at 0% strain: the element X changes", "Hf0.5Zr0.5O2 with 2n Al on cation sites and n anion vacancies, in a cell of 32 formula units, as a (001) film at 0% strain: the number n changes", "Hf0.5Zr0.5O2 with 2 Al on cation sites and 1 anion vacancy, in a cell of 32 formula units, as a (001) film: the strain changes"], "method": "Plane-wave PAW DFT in our DFT code, with static nuclei, in a neutral periodic cell of 32 formula units, Hf15Zr15Al2O63. Structures were searched with the learned potential PET-MAD, which also proposed the steps, and relaxed on r²SCAN+rVV10's forces at the k-point (¼, ¼, ¼). Values in r²SCAN, PBEsol and LDA are each relaxed again in that functional, on its own lattice, and HSE06's are single points on the r²SCAN+rVV10 structures. Energies, gaps and charges are taken on four k-points that include Γ, after a search for lower electronic states, which also tries spin in the main method, and in the others if the gap is narrow. A gap is between the last filled and the first empty level there, a defect's included. The smooth cutoff is centred at 570 eV, or 510 eV in HSE06. The film is a bulk cell with no surfaces, whose plane is held at this strain from the same composition's stress-free polar phase (positive is tensile). It can stretch and shear out of that plane. The polar phase's long axis is a, its polar and spacer layers alternate along b, and its polar axis is c. Space groups are those of the pure oxides. The starting state was tested for a plateau by relaxing its atoms further, towards 0.001 eV/Å, and then its cell if they moved, and any fall of over 0.5 meV per formula unit was kept. The reversed states and any minimum on a route weren't tested so. The cations are in one fixed quasi-random arrangement. Coordinations are Hoppe's effective ones, with their weighted bond lengths. The dopants' and vacancies' sites aren't searched again in the reversed state, so it can differ in energy. Uniform reversal is a climbing elastic band on which the rows of anions along c are held in step, as is the ions' net shift along a and b. The atoms are otherwise free. A barrier is its top over the starting state. That top wasn't tested for a second unstable direction, so a lower way may lie beside it. The polarisation is half the charge that a reversal moves along c, by Berry phases. Those phases, and the images' and the reversed state's energies, are at (¼, ¼, ¼). The steepest slope is the field along c at which the band's own path would run downhill throughout. Nothing is relaxed in a field, so it only estimates the intrinsic coercive field. Real films switch by nuclei and moving walls, at lower fields. The free path holds no atoms, and its barrier depends on the cell's size. It was searched with PET-MAD, on which its way between the saddles rests. The other methods have only the saddle that is highest in the main one.", "known_errors": ["The checks against measurements give mean differences, for r²SCAN+rVV10 unless another method is named. Our marks were set beforehand. A value's is in brackets, and changes between compositions or stresses have to be within 50% of their size, with 80% going the right way.", "The polarisation by the tetragonal route, against spontaneous ones inferred from Y-doped HfO2 films: 12% off on 3 values (mark 20%). This met our marks.", "That polarisation, against √3 times the remanent one of (111) HfO2 films with Ce, Y or Zr: 2.1 times as large on 5 values (mark 20%); the changes are 46% off; 2 of 2 go the right way. This missed our marks. A remanent value counts only the part of a film that is polar and switches.", "The steepest slope of a uniform reversal's energy against its polarisation, on the route where it's least, against the coercive fields along c of (111) HfO2 films with Ce, Y or Zr: 7.7 times as large on 5 values (mark 50%). This missed our marks. Films switch by nuclei and moving walls.", "Barriers have no measured values. Other dopants weren't checked, nor the effects of vacancies or strain.", "VASP's r²SCAN+rVV10 differs by 4% on 22 barriers (of 74 meV per formula unit on average).", "In undoped crystals, on 24 barriers (of 106 meV per formula unit on average), the differences from the RPA are 5% for r²SCAN+rVV10, 7% for r²SCAN, 5% for PBEsol, 9% for LDA and 12% for HSE06.", "The free path is searched twice, the second time harder, and the lower sound one is kept. ", "Our DFT code warns that the Berry phases' mesh is coarse, but 2×2×4 k-points changed 15 polarisations by 0.3% at most.", "Another quasi-random arrangement of the dopants changed 48 uniform barriers by 11% on average, and 37 meV per formula unit at most."], "doubts": ["Some of these results are doubtful; see the notes after them."], "starting_state": {"r²SCAN+rVV10": {"a_b_c_A": [5.24, 5.019, 5.052], "angles_deg": [90.3, 90.2, 90.0], "volume_per_cation_site_A3": 33.21, "by_element": {"Al": {"coordination": 5.0, "bond_A": 1.901, "bader_charge_e": 2.59}, "Hf": {"coordination": 6.6, "bond_A": 2.126, "bader_charge_e": 2.73}, "Zr": {"coordination": 6.5, "bond_A": 2.135, "bader_charge_e": 2.69}, "O": {"coordination": 3.3, "bond_A": 2.113, "bader_charge_e": -1.37}}, "mean_anion_shifts_from_fluorite_A": {"tetragonal_along_a": 0.353, "polar_along_c": 0.236, "antipolar_along_c": 0.246}, "mean_stress_in_the_plane_GPa": 0.0}, "gap_eV": {"r²SCAN+rVV10": 4.05, "HSE06": 5.17}}, "uniform_reversal": {"by the tetragonal structure": {"motion": "The threefold oxygens go back through their fluorite sites, and the same layers end polar.", "barrier_meV_per_formula_unit": {"r²SCAN+rVV10": 49.1, "r²SCAN": 44.5, "PBEsol": 45.3, "LDA": 50.1, "HSE06": 44.2}, "polarisation_uC_per_cm2": {"r²SCAN+rVV10": 43.3, "r²SCAN": 41.0, "PBEsol": 44.8, "LDA": 47.3}, "steepest_slope_as_a_field_there_and_back_MV_per_cm": {"r²SCAN+rVV10": [8.3, 5.4], "r²SCAN": [8.0, 4.8], "PBEsol": [8.3, 5.4], "LDA": [8.4, 5.6]}, "reversed_state's_energy_meV_per_formula_unit": {"r²SCAN+rVV10": 38.3, "r²SCAN": 36.1, "PBEsol": 34.1, "LDA": 38.4}, "r²SCAN+rVV10": {"tetragonal_minimum": "a distorted one, in which only 50% of the Hf and Zr that could have eight bonds keep them", "anions'_mean_travel_against_the_cations_A": 0.465, "effective_charge_of_an_anion_over_that_travel_e": -1.96, "images": {"charge_switched_uC_per_cm2": [0.0, 6.4, 13.1, 19.3, 24.1, 33.3, 40.5, 47.4, 56.3, 64.6, 71.8, 79.9, 86.7], "energy_meV_per_formula_unit": [0.0, 5.5, 16.7, 25.3, 27.2, 20.9, 16.6, 20.4, 33.0, 45.1, 49.3, 43.8, 38.3], "largest_force_left_eV_per_A": 0.03}}, "top": {"r²SCAN+rVV10": {"a_b_c_A": [5.24, 5.019, 5.071], "angles_deg": [89.4, 88.5, 90.0], "volume_per_cation_site_A3": 33.33, "by_element": {"Al": {"coordination": 5.0, "bond_A": 1.911, "bader_charge_e": 2.6}, "Hf": {"coordination": 6.2, "bond_A": 2.113, "bader_charge_e": 2.73}, "Zr": {"coordination": 6.2, "bond_A": 2.118, "bader_charge_e": 2.68}, "O": {"coordination": 3.1, "bond_A": 2.101, "bader_charge_e": -1.37}}, "mean_anion_shifts_from_fluorite_A": {"tetragonal_along_a": 0.34, "polar_along_c": -0.146, "antipolar_along_c": -0.158}, "mean_stress_in_the_plane_GPa": -1.5}, "gap_eV": {"r²SCAN+rVV10": 4.07, "HSE06": 5.2}}}, "with the layers changing roles": {"motion": "The spacer layers turn polar as the polar ones turn into spacers. Halfway is the Pbcn structure, or the tetragonal one where the antipolar shift vanishes.", "barrier_meV_per_formula_unit": {"r²SCAN+rVV10": 35.8, "HSE06": 28.6}, "polarisation_uC_per_cm2": {"r²SCAN+rVV10": 42.0, "r²SCAN": 39.7, "PBEsol": 43.3, "LDA": 45.6}, "reversed_state's_energy_meV_per_formula_unit": {"r²SCAN+rVV10": 22.2, "r²SCAN": 19.8, "PBEsol": 21.2, "LDA": 24.9}, "no_field": "In r²SCAN+rVV10, r²SCAN, PBEsol and LDA the band takes another way, or is too irregular for one.", "antipolar_shift_near_halfway_A": {"r²SCAN+rVV10": 0.21, "r²SCAN": 0.02, "PBEsol": 0.01, "LDA": 0.01}, "r²SCAN+rVV10": {"anions'_mean_travel_against_the_cations_A": 0.45, "effective_charge_of_an_anion_over_that_travel_e": -1.96, "images": {"charge_switched_uC_per_cm2": [0.0, 5.1, 9.9, 15.2, 21.4, 28.8, 33.9, 39.4, 46.0, 48.2, 48.8, 43.7, 63.7, 70.7, 72.7, 78.6, 84.0], "energy_meV_per_formula_unit": [0.0, 3.3, 10.4, 19.8, 29.3, 33.5, 32.5, 29.3, 28.7, 33.7, 35.7, 14.9, 35.9, 33.3, 31.5, 25.5, 22.2], "largest_force_left_eV_per_A": 0.06}}, "top": {"r²SCAN+rVV10": {"a_b_c_A": [5.24, 5.019, 5.078], "angles_deg": [89.8, 86.2, 90.0], "volume_per_cation_site_A3": 33.32, "by_element": {"Al": {"coordination": 5.0, "bond_A": 1.896, "bader_charge_e": 2.6}, "Hf": {"coordination": 6.3, "bond_A": 2.112, "bader_charge_e": 2.73}, "Zr": {"coordination": 6.2, "bond_A": 2.119, "bader_charge_e": 2.68}, "O": {"coordination": 3.1, "bond_A": 2.099, "bader_charge_e": -1.37}}, "mean_anion_shifts_from_fluorite_A": {"tetragonal_along_a": 0.336, "polar_along_c": -0.103, "antipolar_along_c": 0.148}, "mean_stress_in_the_plane_GPa": -2.3}, "gap_eV": {"r²SCAN+rVV10": 3.96, "HSE06": 5.09}}}, "across the cation planes": {"motion": "The threefold oxygens go on through a plane of cations, by the Pbcm structure. That moves charge the opposite way to the other two routes.", "barrier_meV_per_formula_unit": {"r²SCAN+rVV10": 146.1, "r²SCAN": 160.8, "PBEsol": 144.9, "LDA": 139.8, "HSE06": 175.5}, "polarisation_uC_per_cm2": {"r²SCAN+rVV10": 72.6, "r²SCAN": 74.1, "PBEsol": 71.4, "LDA": 71.0}, "steepest_slope_as_a_field_there_and_back_MV_per_cm": {"r²SCAN+rVV10": [17.9, 14.7], "r²SCAN": [18.6, 15.4], "PBEsol": [17.8, 14.9], "LDA": [18.9, 15.5]}, "reversed_state's_energy_meV_per_formula_unit": {"r²SCAN+rVV10": 12.6, "r²SCAN": 12.2, "PBEsol": 10.8, "LDA": 11.7}, "r²SCAN+rVV10": {"anions'_mean_travel_against_the_cations_A": 0.758, "effective_charge_of_an_anion_over_that_travel_e": -2.02, "images": {"charge_switched_uC_per_cm2": [0.0, 7.4, 17.7, 32.1, 51.3, 75.4, 94.0, 112.0, 126.8, 138.2, 145.2], "energy_meV_per_formula_unit": [0.0, 7.9, 39.3, 85.5, 125.0, 146.1, 131.5, 94.6, 51.8, 21.0, 12.6], "largest_force_left_eV_per_A": 0.04}}, "top": {"r²SCAN+rVV10": {"a_b_c_A": [5.24, 5.019, 4.951], "angles_deg": [89.8, 90.0, 90.0], "volume_per_cation_site_A3": 32.55, "by_element": {"Al": {"coordination": 5.2, "bond_A": 1.925, "bader_charge_e": 2.59}, "Hf": {"coordination": 6.3, "bond_A": 2.125, "bader_charge_e": 2.72}, "Zr": {"coordination": 6.2, "bond_A": 2.133, "bader_charge_e": 2.67}, "O": {"coordination": 3.1, "bond_A": 2.101, "bader_charge_e": -1.37}}, "mean_anion_shifts_from_fluorite_A": {"tetragonal_along_a": 0.364, "polar_along_c": 0.618, "antipolar_along_c": 0.618}, "mean_stress_in_the_plane_GPa": 2.5}, "gap_eV": {"r²SCAN+rVV10": 3.75, "HSE06": 4.9}}}}, "easiest_uniform_route": {"r²SCAN+rVV10": "with the layers changing roles", "HSE06": "with the layers changing roles"}, "lowest_free_path_found": {"search": "PET-MAD relaxed 14 paths, towards 3 reversed states. The one that was kept, by its r²SCAN+rVV10 top, began as the route with the layers changing roles, taken as a moving front. It has 2 high summits in PET-MAD, of which r²SCAN+rVV10 refined 1.", "barrier_meV_per_formula_unit": {"r²SCAN+rVV10": 23.7, "r²SCAN": 20.7, "PBEsol": 22.2, "HSE06": 19.0}, "PET-MAD": {"deepest_well_on_the_way_under_both_polar_states_meV_per_formula_unit": 11}, "r²SCAN+rVV10": {"barrier_eV_per_cell": 0.76, "barrier_over_the_lowest_uniform_one": 0.66, "rows_of_oxygen_at_the_top": {"under a fifth of the way": 3, "on their way": 8, "over four fifths of the way": 5}}, "top": {"r²SCAN+rVV10": {"a_b_c_A": [5.24, 5.019, 5.073], "angles_deg": [89.9, 86.0, 90.0], "volume_per_cation_site_A3": 33.28, "by_element": {"Al": {"coordination": 4.2, "bond_A": 1.833, "bader_charge_e": 2.59}, "Hf": {"coordination": 6.3, "bond_A": 2.115, "bader_charge_e": 2.73}, "Zr": {"coordination": 6.3, "bond_A": 2.129, "bader_charge_e": 2.69}, "O": {"coordination": 3.1, "bond_A": 2.1, "bader_charge_e": -1.37}}, "mean_anion_shifts_from_fluorite_A": {"tetragonal_along_a": 0.319, "polar_along_c": 0.004, "antipolar_along_c": 0.092}, "mean_stress_in_the_plane_GPa": -1.2}, "gap_eV": {"r²SCAN+rVV10": 4.07, "HSE06": 5.2}}}, "changes": {"from": "Hf0.5Zr0.5O2 with Al on 6.25% of the cation sites and compensating vacancies on 1.56% of the O sites, stress-free", "the barrier to uniform reversal by the tetragonal structure, in meV per formula unit": {"r²SCAN+rVV10": -0.1, "r²SCAN": -1.3, "PBEsol": -0.6, "LDA": 2.0, "HSE06": -0.5, "methods_agree_on_the_sign": "too close to tell"}, "the barrier to uniform reversal with the layers changing roles, in meV per formula unit": "Not compared, as the two cases' bands pass by different structures halfway.", "the barrier to uniform reversal across the cation planes, in meV per formula unit": {"r²SCAN+rVV10": 4.7, "r²SCAN": 6.1, "PBEsol": 4.6, "LDA": 3.8, "HSE06": 4.7, "methods_agree_on_the_sign": "yes"}, "the barrier on the lowest free path found, in meV per formula unit": {"r²SCAN+rVV10": -6.7, "r²SCAN": -7.8, "PBEsol": -8.1, "HSE06": -8.5, "methods_agree_on_the_sign": "yes among these, but there is no value in LDA"}, "the polarisation that reverses by the tetragonal structure, in μC/cm²": {"r²SCAN+rVV10": 0.2, "r²SCAN": 0.4, "PBEsol": 0.4, "LDA": 0.3, "methods_agree_on_the_sign": "too close to tell"}, "the polarisation that reverses across the cation planes, in μC/cm²": {"r²SCAN+rVV10": -0.2, "r²SCAN": -0.3, "PBEsol": -0.2, "LDA": -0.3, "methods_agree_on_the_sign": "too close to tell"}}, "r²SCAN+rVV10_structure_at_the_top_with_the_layers_changing_roles": {"cell_A": [[10.48, 0.0, 0.0], [0.0, 10.038, 0.0], [0.672, 0.029, 10.135]], "fractional_positions": {"Al": "0.9889 0.9843 0.0182; 0.2149 0.5133 0.2751", "Hf": "0.0135 0.9840 0.5276; 0.9953 0.2260 0.7707; 0.0144 0.4825 0.5215; 0.9958 0.7509 0.2588; 0.2610 0.2683 0.5273; 0.2607 0.7527 0.5150; 0.4912 0.2499 0.2763; 0.4857 0.2556 0.7837; 0.5153 0.4927 0.0350; 0.5147 0.4878 0.5299; 0.4865 0.7405 0.2710; 0.7323 0.0020 0.7639; 0.7637 0.2534 0.0232; 0.7658 0.2570 0.5234; 0.7630 0.7600 0.0248", "Zr": "0.9932 0.2362 0.2561; 0.0081 0.4899 0.0208; 0.9814 0.7380 0.7591; 0.2392 0.0162 0.2694; 0.2562 0.0204 0.7630; 0.2628 0.2829 0.0434; 0.2383 0.5092 0.7678; 0.2635 0.7569 0.0345; 0.5089 0.9906 0.0306; 0.5062 0.9906 0.5236; 0.4848 0.7482 0.7716; 0.7415 0.9988 0.2691; 0.7468 0.5005 0.2694; 0.7383 0.4972 0.7659; 0.7593 0.7581 0.5204", "O": "0.1571 0.1420 0.1464; 0.0805 0.1134 0.3844; 0.1536 0.1201 0.6308; 0.0802 0.0723 0.8792; 0.1063 0.3870 0.1582; 0.1708 0.3862 0.4034; 0.1078 0.3647 0.6542; 0.1549 0.3758 0.9041; 0.1621 0.6242 0.1397; 0.0737 0.6084 0.3694; 0.1513 0.6130 0.6214; 0.0851 0.6268 0.8796; 0.1031 0.8817 0.1081; 0.1511 0.8670 0.3913; 0.1115 0.8677 0.6600; 0.4070 0.1464 0.1297; 0.3343 0.1315 0.3880; 0.4039 0.1313 0.6422; 0.3239 0.1591 0.8822; 0.3543 0.4087 0.1716; 0.4167 0.3618 0.4217; 0.3591 0.3808 0.6612; 0.4036 0.3915 0.9124; 0.4210 0.6580 0.1041; 0.3226 0.6309 0.3599; 0.4032 0.6340 0.6234; 0.3238 0.6524 0.8699; 0.3564 0.8901 0.1527; 0.4032 0.8701 0.4005; 0.3552 0.8799 0.6429; 0.3824 0.8943 0.8953; 0.6593 0.1056 0.1190; 0.5815 0.1083 0.3715; 0.6599 0.1080 0.6167; 0.5753 0.1046 0.8706; 0.6108 0.3613 0.1537; 0.6606 0.3714 0.4049; 0.6090 0.3620 0.6534; 0.6515 0.3637 0.9029; 0.6647 0.6056 0.1181; 0.5788 0.6028 0.3698; 0.6569 0.6092 0.6195; 0.5742 0.6019 0.8662; 0.6076 0.8616 0.1501; 0.6500 0.8680 0.4001; 0.6047 0.8670 0.6498; 0.6477 0.8651 0.8993; 0.9141 0.1242 0.1087; 0.8306 0.1435 0.3639; 0.9081 0.1286 0.6226; 0.8280 0.1358 0.8661; 0.8595 0.3735 0.1476; 0.9098 0.3771 0.3971; 0.8609 0.3738 0.6505; 0.9093 0.3683 0.8994; 0.9103 0.6361 0.1204; 0.8301 0.6505 0.3611; 0.9019 0.6280 0.6169; 0.8285 0.6336 0.8722; 0.8578 0.8780 0.1499; 0.9054 0.8839 0.3983; 0.8564 0.8767 0.6508; 0.9137 0.8707 0.9064"}}, "notes_on_the_results": {"doubts": ["In r²SCAN the band with the layers changing roles settled on another way than in r²SCAN+rVV10, so its top (32.6 meV per formula unit) isn't counted as this route's barrier.", "In PBEsol the band with the layers changing roles settled on another way than in r²SCAN+rVV10, so its top (33.4 meV per formula unit) isn't counted as this route's barrier.", "In LDA the band with the layers changing roles settled on another way than in r²SCAN+rVV10, so its top (36.4 meV per formula unit) isn't counted as this route's barrier.", "The structure found as the free path's top lies no higher than an end of its path in LDA (21.2 meV per formula unit), so it's no top there, and isn't given as a barrier.", "The free path's top lies at 0.88 eV a cell in PET-MAD and 0.76 in r²SCAN+rVV10, where an atom has moved 0.62 Å from the path. So the search is a poor guide here, and it wasn't tested that this saddle still joins the two states."]}, "run_times": ["tighter r²SCAN+rVV10 relaxations of the phases in our DFT code, 6 runs (95 atoms): 63 to 209 s each on 8 vCPUs (AMD EPYC, Intel Xeon).", "one route's r²SCAN+rVV10 relaxations and elastic bands in our DFT code, with starts and steps from PET-MAD, 4 runs (95 atoms): 1,094 to 2,154 s each on 8 vCPUs (AMD EPYC, Intel Xeon).", "a search for paths with PET-MAD, and its r²SCAN+rVV10 saddles in our DFT code, 2 runs (95 atoms): 1,037 to 1,857 s each on 16 vCPUs (AMD EPYC, Intel Xeon).", "r²SCAN+rVV10 single points in our DFT code, with a search for lower electronic states and Bader charges (95 atoms): 3,121 s on 8 vCPUs (Intel Xeon).", "the phases, bands and saddle relaxed again in r²SCAN, in our DFT code, with steps from PET-MAD (95 atoms): 4,369 s on 8 vCPUs (AMD EPYC).", "tighter r²SCAN relaxations of the phases in our DFT code (95 atoms): 786 s on 8 vCPUs (Intel Xeon).", "r²SCAN single points in our DFT code, with a search for lower electronic states (95 atoms): 766 s on 8 vCPUs (AMD EPYC).", "the phases, bands and saddle relaxed again in PBEsol, in our DFT code, with steps from PET-MAD (95 atoms): 2,770 s on 8 vCPUs (AMD EPYC).", "tighter PBEsol relaxations of the phases in our DFT code (95 atoms): 1,013 s on 8 vCPUs (Intel Xeon).", "PBEsol single points in our DFT code, with a search for lower electronic states (95 atoms): 216 s on 8 vCPUs (AMD EPYC).", "the phases, bands and saddle relaxed again in LDA, in our DFT code, with steps from PET-MAD (95 atoms): 3,024 s on 8 vCPUs (Intel Xeon).", "tighter LDA relaxations of the phases in our DFT code (95 atoms): 228 s on 8 vCPUs (AMD EPYC).", "LDA single points in our DFT code, with a search for lower electronic states (95 atoms): 276 s on 8 vCPUs (Intel Xeon).", "HSE06 single points in our DFT code, with a search for lower electronic states (95 atoms): 2,143 s on 16 vCPUs (AMD EPYC).", "r²SCAN+rVV10 single points in our DFT code, with a search for lower electronic states and Berry phases (95 atoms): 2,529 s on 8 vCPUs (AMD EPYC).", "r²SCAN single points in our DFT code, with a search for lower electronic states and Berry phases (95 atoms): 1,753 s on 8 vCPUs (AMD EPYC).", "PBEsol single points in our DFT code, with a search for lower electronic states and Berry phases (95 atoms): 1,100 s on 8 vCPUs (AMD EPYC).", "LDA single points in our DFT code, with a search for lower electronic states and Berry phases (95 atoms): 1,358 s on 8 vCPUs (Intel Xeon).", "HSE06 single points in our DFT code, with a search for lower electronic states (95 atoms): 14 s on one H100."]}